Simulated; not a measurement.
{"formula": "AgCu3O4", "space_group": "P4_2/m", "property": "effective masses", "method": {"name": "r²SCAN without spin–orbit coupling or phonons, as the bare bands' conductivity masses, averaged over each edge's carriers at 300 K", "program": "The DFT code and BoltzTraP2 26.3.1", "known_error": "We have no test on magnets or on bands as narrow as its holes', whose masses depend strongly on the functional, and whose real carriers often hop as small polarons."}, "notes": ["A carrier's mass is the harmonic mean over directions.", "The distance to the next band is the least at one k-point, among the states within 0.1 eV of the edge.", "The moments are held in their order, which a real crystal may have lost at 300 K. Another order, even of nearly the same energy, can halve or double a heavy mass.", "The remaining notes are on the crystal's structure and ground state.", "r²SCAN binds monovalent Cu in oxides too weakly against divalent Cu and the metal, by about 0.1 eV for each Cu atom in our test against measurement. So it makes Cu₂O unstable against CuO and Cu, though the real one is stable.", "r²SCAN can choose the wrong magnetic order, or give one to a crystal that really has none."], "caution": "Some of these results are doubtful; see the notes after them.", "structure": {"cell": {"a": 5.78, "c": 5.369}, "sites": [["Ag", "2e", 0, 0, 0.25], ["Cu", "2c", 0, 0.5, 0], ["Cu", "4j", 0.4323, 0.2687, 0], ["O", "8k", 0.1904, 0.3613, 0.2334]], "relaxed_in": "r²SCAN", "starting_structure": "a calculated one, made by putting other elements into a structure from the Materials Project or the Crystallography Open Database and relaxing it with the learned potential PET-OMat"}, "values": {"electron_mass_mₑ": 2.1, "electron_masses_by_direction_mₑ": {"in the ab plane": 6.9, "along c": 0.86}, "electron_density_of_states_mass_mₑ": 5.7, "effective_density_of_conduction_states_at_300_K_per_cm3": 3.4e+20, "distance_to_the_next_conduction_band_of_its_spin_eV": 0.0, "hole_mass_mₑ": 3.3, "hole_masses_by_direction_mₑ": {"in the ab plane": 6.1, "along c": 1.7}, "hole_density_of_states_mass_mₑ": 5.3, "effective_density_of_valence_states_at_300_K_per_cm3": 3.1e+20, "distance_to_the_next_valence_band_of_its_spin_eV": 0.02}, "ground_state": {"method": "r²SCAN", "program": "dft", "energy_above_hull_meV_per_atom": 35, "magnetic_order": "antiferromagnetic"}, "notes_on_the_results": {"notes": ["The gap of these bands, 0.12 eV, is well under HSE06's, 1.35, but HSE06 can overstate the gaps of such compounds, so either may be the nearer.", "The real crystal may be a metal, without these band edges.", "The magnetic cell is twice as large as the crystal's primitive cell. That folds the bands, so the next band can be the same one, brought from another wavevector.", "The remaining notes are on the crystal's structure and ground state.", "Against the structure on which the magnetic orders were first compared, the lowest one's relaxation shifts atoms by up to 0.09 Å.", "Without a U, the gap in r²SCAN of a compound with moments on an open d shell can be several times too narrow."]}, "run_times": {"this_property": ["r²SCAN single point with band energies, 10 runs (32 atoms, 288 k-points, spin-polarised): from 86 s (bands at 46 k-points) to 2.5 min (bands at 160 k-points) on 16 vCPUs (AMD EPYC), summing to 21 min.", "BoltzTraP2, band interpolation and Boltzmann transport (32 atoms, 18 bands, 548 irreducible k-points): 7 s on 4 vCPUs (AMD EPYC).", "Together these used 5.7 vCPU-hours."]}}